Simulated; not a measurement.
{"formula": "ZnZrN2", "space_group": "P3m1", "property": "point defect", "of": {"defect": "interstitial N"}, "method": {"name": "HSE06 supercell at one k-point, with the atoms held where r²SCAN left them after a search in PBEsol, and corrected for its size", "program": "VASP 6.6.1, with our DFT code for the band gap and the permittivities, and pydefect 0.10.1 for the correction", "known_error": "This sort of defect wasn't checked systematically, but donors' levels deeper than 0.1 eV were 0.3 eV from measured ones on average, and anion vacancies' 0.5 eV."}, "notes": ["Charges from +3 to −3 were calculated, in a supercell of 72 atoms whose images lie 9.8 Å apart. There, at one mean-value k-point, away from Γ, VASP relaxed 24 defect structures with PBEsol, and then, with r²SCAN, the best at each charge that the defect held. A relaxation stops, often at its first step in the second functional, once it is predicted to gain under 4 meV more in the first or 8 meV in the second, and that gain is counted. One that runs out of steps may have up to 50 meV left. The size correction (after Kumagai and Oba) uses a static permittivity of 14 to 48 by axis.", "Each charge's spin was chosen at a k-point that splits degenerate levels, and in PBEsol unless another came close there, so a higher one may be the true one. Only its likeliest places were calculated, so a lower one may have been missed. Only the nearest neighbours are listed, so longer bonds may be left out.", "The remaining notes are on the crystal's structure and ground state.", "The gap in r²SCAN is typically 20 to 30% too narrow, by our tests."], "caution": "Some of these results are doubtful; see the notes after them.", "structure": {"cell": {"a": 3.279, "c": 5.274}, "sites": [["Zn", "1a", 0, 0, 0], ["Zr", "1b", "1/3", "2/3", 0.4479], ["N", "1a", 0, 0, 0.6332], ["N", "1c", "2/3", "1/3", 0.1898]], "relaxed_in": "r²SCAN", "starting_structure": "a calculated one from the Materials Project"}, "values": {"host_band_gap_eV": 3.21, "stable_charges": [3, 2, 1, -1, -3], "further_charges_may_be_stable": true, "transition_levels": [{"charges": "+3/+2", "above_valence_band_eV": 0.54, "below_conduction_band_eV": 2.67}, {"charges": "+2/+1", "above_valence_band_eV": 0.79, "below_conduction_band_eV": 2.41}, {"charges": "+1/-1", "above_valence_band_eV": 1.01, "below_conduction_band_eV": 2.19}, {"charges": "-1/-3", "above_valence_band_eV": 3.14, "below_conduction_band_eV": 0.07}]}, "ground_state": {"method": "r²SCAN", "program": "our DFT code", "energy_above_hull_meV_per_atom": 0, "magnetic_order": "none"}, "notes_on_the_results": {"notes": ["VASP then ran HSE06 on eight of the defect's structures and on the perfect cell, with the atoms held. Those are the states that were stable in r²SCAN or might become so, and the hybrid hasn't tested any other charge. The valence-band top is the perfect cell's highest level, moved by r²SCAN's step from its k-point to the true top, and the gap of 3.2 eV is HSE06's by our DFT code.", "As the Fermi level rises through the gap, the defect's charge goes from +3 to +2, then +1, then −1, then −3. (+3/+2) lies 0.54 eV above the valence-band top and 2.67 eV below the conduction-band bottom. (+2/+1) lies 0.79 eV above the valence-band top and 2.41 eV below the conduction-band bottom. (+1/−1) lies 1.01 eV above the valence-band top and 2.19 eV below the conduction-band bottom. It takes more than one electron at once, but there the charge 0 lies 0.05 eV higher, so near that a negative U isn't shown. (−1/−3) lies 3.14 eV above the valence-band top and 0.07 eV below the conduction-band bottom. It takes more than one electron at once (negative U), and there the charge −2 lies 1.16 eV higher.", "Counting from the valence-band top, the study from r²SCAN's energies, in the same gap, has (+3/+2) at 0.74 eV; (+2/+1) at 0.91 eV; (+1/−1) at 1.02 eV; (−1/−3) at 2.97 eV.", "At a charge of −3, it has 3 Zn at 2.19 Å, 3 Zr at 2.24 Å and 4 N at 2.34 to 2.60 Å. At a charge of −1, it has 1 N at 1.39 Å. At a charge of +1, it has 1 N at 1.24 Å. At a charge of +2, with one unpaired electron and 61% of the atoms' spin on two N, it has 1 N at 1.21 Å. At a charge of +3, it has 1 N at 1.17 Å.", "At a charge of +3, HSE06 leaves a force of 2.6 eV/Å, net of any in the perfect cell, on an atom, so that state might gain up to some tenths of an eV by relaxing.", "That near the conduction-band bottom, and at so high a charge, (−1/−3) may not lie in the gap at all, given the error of the correction for the cell's size. The search stops at a charge of +3, though the defect has more electrons to lose. So a level may be missing where the Fermi level is low.", "HSE06 often makes so wide a gap too narrow, by a few tenths of an eV or, in the widest, by over 2 eV, so levels may lie further from one edge or both than is given, and one just inside the true gap may be missed."]}, "run_times": {"this_property": ["Our DFT code, r²SCAN single point (4 atoms, 240 k-points): 5 s on 4 vCPUs (AMD EPYC).", "Our DFT code, HSE06 single point with band energies, 2 runs (4 atoms, 240 k-points): 15 s (bands at 1 k-point) and 16 s (bands at 2 k-points) on 16 vCPUs (AMD EPYC).", "Our DFT code, r²SCAN single point with band energies (4 atoms, 450 k-points, bands at 4 k-points): 5 s on 4 vCPUs (AMD EPYC).", "Our DFT code, r²SCAN DFPT Γ-point phonons, permittivity and Born charges with their ground state (4 atoms, 240 k-points, further k-points of its own for the field's response): 20 s on 4 vCPUs (AMD EPYC).", "pydefect, finite-size charge corrections, 42 runs: 2 to 7 s each on 4 vCPUs, summing to 2.1 min.", "Its runs, timed or not, include those on the perfect crystal, and the semilocal search for the defect's structures."]}}